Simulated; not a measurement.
{"formula": "Cs3CdBr5", "space_group": "I4/mcm", "property": "band gap", "method": {"name": "HSE06, without phonons or spin–orbit coupling, but for the values that name the coupling", "program": "dft", "known_error": "In our tests on ten ionic halides to which it gave 4 to 6 eV, HSE06 was 1.1 to 2.6 eV narrower than the measured band gap."}, "notes": ["The change that spin–orbit coupling makes to the gap is from HSE06 made self-consistent with it.", "Coordinates of k are in the reciprocal axes of the conventional cell."], "values": {"band_gap_eV": 4.35, "gap_type": "indirect, but nearly direct", "valence_top_at": "zone-boundary point k = (0, 0, 1)", "conduction_bottom_at": "Γ", "least_direct_gap_eV": 4.36, "least_direct_gap_at": "Γ", "band_gap_with_spin_orbit_eV": 4.21, "gap_type_with_spin_orbit": "direct", "valence_top_with_spin_orbit_at": "Γ", "least_direct_gap_with_spin_orbit_eV": 4.21}, "structure": {"cell": {"a": 9.419, "c": 15.826}, "sites": [["Cs", "4a", 0, 0, 0.25], ["Cs", "8h", 0.1526, 0.6526, 0], ["Cd", "4b", 0, 0.5, 0.25], ["Br", "4c", 0, 0, 0], ["Br", "16l", 0.155, 0.655, 0.3489]], "relaxed_in": "r²SCAN+rVV10", "starting_structure": "a measured one from the Crystallography Open Database"}, "ground_state": {"method": "r²SCAN+rVV10", "program": "dft", "energy_above_hull_meV_per_atom": 12, "band_gap_eV": 3.66, "magnetic_order": "none"}, "run_times": {"this_property": ["HSE06 single point with band energies (18 atoms, 2×2×2 k-mesh, bands at 2 k-points): 29 s on 16 vCPUs (AMD EPYC).", "r²SCAN+SOC single point with band energies (18 atoms, 16 k-points, with a search for the band edges over many further k-points): 29 s on 16 vCPUs (AMD EPYC).", "HSE06+SOC single point (18 atoms, 2×2×2 k-mesh): 65 s on 16 vCPUs (AMD EPYC).", "r²SCAN single point, 2 runs (18 atoms): 13 s (16 k-points) and 20 s (75 k-points) on 4 vCPUs (AMD EPYC).", "r²SCAN single point with band energies, 2 runs (18 atoms, 16 k-points): 9 s (bands at 17 k-points) and 11 s (bands at 31 k-points) on 16 vCPUs (AMD EPYC).", "Together these used 40 vCPU-minutes."]}}